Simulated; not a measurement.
{"formula": "FeNiAu", "space_group": "Imm2", "property": "Mössbauer parameters", "of": {"nucleus": "197Au"}, "method": {"name": "r²SCAN", "program": "dft", "known_error": "Those of linear gold(I) were 11 to 38% too small, and those of square-planar gold(III) up to 1.9 mm/s off, most of all where the measured one is near zero. These runs use the DFT code's usual PAW data, as the ground state did."}, "notes": ["The hyperfine field rests on the calculated magnetic order, leaves out its orbital and dipolar parts, which can be as large, and isn't given as a value. It has hardly been tested at this nucleus, and may be several times off.", "Spin–orbit coupling is left out, which can move the gradients at and beside Au. In our tests it moved some heavy elements' by next to nothing, and Bi's in Bi₂Se₃ by over half.", "The gradients are those of the magnetic state, whose order, uneven filling of the orbitals or slight distortion can give a site a gradient or an asymmetry that the structure's symmetry forbids.", "The line was fitted to shifts from −1.47 to +2.45 mm/s, so one outside that range may be further off.", "The remaining notes are on the crystal's structure and ground state.", "r²SCAN puts the magnetic metals Cr, Fe and Co too low in energy beside many of their compounds, so one that has been made can seem unstable, most of all where that element is among its competing phases.", "r²SCAN can give a metal moments that are too large, or that the real one lacks, and can choose the wrong order."], "structure": {"cell": {"a": 2.922, "b": 3.246, "c": 8.534}, "sites": [["Fe", "2a", 0, 0, 0], ["Ni", "2a", 0, 0, 0.3688], ["Au", "2a", 0, 0, 0.6849]], "relaxed_in": "r²SCAN", "starting_structure": "a calculated one from the Alexandria database"}, "values": {"sites": {"Au": {"isomer_shift_mm_per_s": null, "quadrupole_splitting_mm_per_s": -1.25, "Vzz_1e21_V_per_m2": -10.9, "asymmetry": 0.69, "Vzz_axis": "along c (along its bonds to Fe and Ni)", "contact_hyperfine_field_T": null}}}, "ground_state": {"method": "r²SCAN", "program": "dft", "energy_above_hull_meV_per_atom": 84, "magnetic_order": "ferromagnetic"}, "notes_on_the_results": {"notes": ["The parameters are for atoms at rest. Velocities are for the γ ray of 77.3 keV. The splitting has the sign of eQVzz, for the ground level's tabulated quadrupole moment Q of +547 mb (Stone, IAEA, INDC(NDS)-0833, 2021).", "At Au the isomer shift comes out as +2.78 mm/s.", "At Au the calculation gives a contact hyperfine field of −93.7 T, counted as positive along the crystal's net spin moment.", "By Löwdin's projections in the DFT code, Au's d orbitals hold 9.68 electrons, and dxy + dx²−y² − (dxz + dyz)/2 − dz² is +0.04, with z along the axis of Vzz. These counts move charge from anions to cations, so they compare only between sites with like neighbours, and to about 0.03 electron. A positive imbalance makes Vzz more positive, but uneven p orbitals, which aren't counted, often outweigh it.", "The isomer shift is against a source in Pt, from the density at the nucleus by a straight line that is fitted to the measured shifts of 12 sites. It misses those by nearly a fifth of their range, so the shift isn't given as a value."]}, "run_times": {"this_property": ["r²SCAN single point with electric field gradients (3 atoms, 26,244 k-points, spin-polarised): 71 s on 16 vCPUs (AMD EPYC).", "r²SCAN single point with electric field gradients on a coarser k-mesh as a check (3 atoms, 10,800 k-points, spin-polarised): 1.7 min on 16 vCPUs (Intel Xeon).", "r²SCAN single point (3 atoms, 5,400 k-points, spin-polarised): 44 s on 16 vCPUs (AMD EPYC).", "Together these used 58 vCPU-minutes."]}}